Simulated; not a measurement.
{"formula": "YAl11", "space_group": "I4_1/amd", "property": "plasma frequency and Fermi velocity", "method": {"name": "r²SCAN", "program": "The DFT code and BoltzTraP2 26.3.1", "known_error": "In our tests on 28 metals, its plasma frequencies missed the measured ones by 13% in the median and were mostly too high, most of all in the magnets Fe and FeSn, at 1.7 and 2.6 times the measured."}, "notes": ["BoltzTraP2 interpolated the bands from 6736 irreducible k-points. The sums over the Fermi surface are at 300 K, without spin–orbit coupling. The plasma frequency is Drude's, unscreened. All electrons are taken to have one mean free path λ, which isn't calculated. Correlations that make electrons heavier are left out."], "structure": {"origin_choice": 2, "cell": {"a": 10.852, "c": 7.208}, "sites": [["Y", "4a", 0, 0.75, 0.125], ["Al", "4b", 0, 0.25, 0.375], ["Al", "8d", 0, 0, 0.5], ["Al", "32i", 0.1218, 0.0435, 0.179]], "relaxed_in": "r²SCAN", "starting_structure": "a calculated one from the Alexandria database"}, "values": {"plasma_frequency_eV": 5.56, "rms_fermi_velocity_1e5_m_per_s": 7.25, "resistivity_times_mean_free_path_1e-16_ohm_m2": 12.5, "lowest_plasma_frequency_eV": 5.05, "highest_plasma_frequency_eV": 6.46, "resistivity_times_mean_free_path_along_best_axis_1e-16_ohm_m2": 9.82, "resistivity_times_mean_free_path_along_worst_axis_1e-16_ohm_m2": 14.5}, "ground_state": {"method": "r²SCAN", "program": "dft", "energy_above_hull_meV_per_atom": 97, "magnetic_order": "none"}, "notes_on_the_results": {"notes": ["The plasma frequency is 5.05 eV in the ab plane and 6.46 along c, with a root mean square of 5.56. On their own k-mesh, these sums have 0.40 states per eV and atom at the Fermi level.", "The resistivity times λ is 14.5 × 10⁻¹⁶ Ω m² in the ab plane and 9.82 along c, with a harmonic mean of 12.5."]}, "run_times": {"this_property": ["r²SCAN single point with band energies, 18 runs (24 atoms, 108 k-points): from 5 s (bands at 60 k-points) to 73 s (bands at 1,188 k-points) on 16 vCPUs, summing to 8.8 min.", "BoltzTraP2, band interpolation and Boltzmann transport, 6 runs (24 atoms, 10 bands): from 4 s (29 irreducible k-points) to 59 s (2,376 irreducible k-points) on 4 vCPUs (AMD EPYC), summing to 98 s.", "BoltzTraP2, band interpolation and Boltzmann transport (24 atoms, 10 bands, 6,736 irreducible k-points): 5.4 min on 32 vCPUs (AMD EPYC).", "Together these used 5.3 vCPU-hours."]}}